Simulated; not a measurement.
{"formula": "Sr2YMn2GaO7", "space_group": "Ima2", "property": "electric field gradients and quadrupole couplings", "method": {"name": "r²SCAN+U (U = 1.7 eV on Mn)", "program": "dft", "known_error": "In our tests on 74 crystals, none a known magnet or with a U, 83 quadrupole couplings lay typically 10% from the measured ones, but small ones can be far off, and in four salts with nearly degenerate d orbitals Fe's Mössbauer splittings were mostly 1.6 to 3 times too large."}, "notes": ["The gradients are for atoms at rest. Vzz is the tensor's principal value of largest size. A coupling is the size of eQVzz/h, for the isotope's tabulated quadrupole moment Q (Stone, IAEA, INDC(NDS)-0833, 2021). A site's number counts its element's sites in the structure's order.", "The gradients are those of the magnetic state, whose order, uneven filling of the orbitals or slight distortion can give a site a gradient or an asymmetry that the structure's symmetry forbids. Where it makes a site's atoms differ, the largest is given. An NQR line leaves out the hyperfine field of that order, which would split it.", "The remaining notes are on the crystal's structure and ground state.", "In our tests on oxides of divalent Mn or Ni, the gap in r²SCAN with a U was mostly too narrow, by up to 1.8 eV.", "r²SCAN+U can choose the wrong magnetic order, or give one to a crystal that really has none."], "caution": "Some of these results are doubtful; see the notes after them.", "structure": {"cell": {"a": 22.197, "b": 5.823, "c": 5.645}, "sites": [["Sr", "8c", 0.1531, 0.0283, 0], ["Y", "4a", 0, 0, 0.0041], ["Mn", "8c", 0.0808, 0.5039, 0.01], ["Ga", "4b", 0.25, 0.5764, 0.9761], ["O", "4b", 0.25, 0.6449, 0.6474], ["O", "8c", 0.0638, 0.2083, 0.2234], ["O", "8c", 0.0701, 0.7014, 0.3095], ["O", "8c", 0.1774, 0.0578, 0.5368]], "relaxed_in": "r²SCAN+U (U = 1.7 eV on Mn)", "starting_structure": "a calculated one from the Materials Project"}, "values": {"sites": {"Sr": {"Vzz_1e21_V_per_m2": 5.42, "asymmetry": 0.92, "isotope": "87Sr", "quadrupole_coupling_size_MHz": 40.0, "highest_NQR_line_MHz": 6.18}, "Y": {"Vzz_1e21_V_per_m2": -7.66, "asymmetry": 0.18}, "Mn": {"Vzz_1e21_V_per_m2": 10.2, "asymmetry": 0.2, "isotope": "55Mn", "quadrupole_coupling_size_MHz": 81.1, "highest_NQR_line_MHz": 24.1}, "Ga": {"Vzz_1e21_V_per_m2": -8.12, "asymmetry": 0.04, "Vzz_axis": "along a", "isotope": "69Ga", "quadrupole_coupling_size_MHz": 33.6, "highest_NQR_line_MHz": 16.8}, "O1": {"Vzz_1e21_V_per_m2": 7.63, "asymmetry": 0.6, "isotope": "17O", "quadrupole_coupling_size_MHz": 4.72, "highest_NQR_line_MHz": 1.33}, "O2": {"Vzz_1e21_V_per_m2": 2.47, "asymmetry": 0.67, "isotope": "17O", "quadrupole_coupling_size_MHz": 1.53, "highest_NQR_line_MHz": 0.428}, "O3": {"Vzz_1e21_V_per_m2": 2.25, "asymmetry": 0.66, "isotope": "17O", "quadrupole_coupling_size_MHz": 1.39, "highest_NQR_line_MHz": 0.39}, "O4": {"Vzz_1e21_V_per_m2": 6.6, "asymmetry": 0.24, "isotope": "17O", "quadrupole_coupling_size_MHz": 4.09, "highest_NQR_line_MHz": 1.21}}}, "ground_state": {"method": "r²SCAN+U", "program": "dft", "energy_above_hull_meV_per_atom": 43, "magnetic_order": "antiferromagnetic"}, "notes_on_the_results": {"notes": ["By Löwdin's projections, Ga's p orbital along the axis of Vzz holds 0.47 electrons, and the two across it 0.43 each on average. These counts move charge from anions to cations, so they compare only between sites with like neighbours, and to about 0.03 electron. In our tests an imbalance of under 0.2 electron followed the gradient poorly.", "Where the asymmetry is near 1, Vzz's sign and axis say little."]}, "run_times": {"this_property": ["r²SCAN+U single point with electric field gradients (52 atoms, 60 k-points, spin-polarised): 3.2 min on 16 vCPUs (AMD EPYC).", "r²SCAN+U single point (52 atoms, 60 k-points, spin-polarised): 5.0 min on 16 vCPUs (AMD EPYC).", "Together these used 2.2 vCPU-hours."]}}